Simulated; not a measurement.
{"formula": "SrCaAl", "space_group": "C2/m", "property": "Bader charges", "method": {"name": "r²SCAN, with Bader's analysis of the density", "program": "our DFT code", "known_error": "In our tests on over 100 crystals, our DFT code's and VASP's mean charges of an element differed by 0.01 e in the median, and by about 0.3 e at most, in perchlorates, where our DFT code's match a calculation with all the electrons."}, "notes": ["A Bader charge is not an oxidation state: in a salt it's usually smaller, and in an alloy it also counts how the atoms share the space.", "Our own script averages the atoms' charges, and gives any maximum of the density on a bond between two like atoms of a non-metal or metalloid to those atoms.", "Electrons between the atoms, as in an electride, count as an atom's unless the density has a maximum there."], "structure": {"cell": {"a": 16.141, "b": 4.472, "c": 6.509, "beta": 102.12}, "sites": [["Sr", "4i", 0.1475, 0, 0.3258], ["Ca", "4i", 0.4135, 0, 0.2009], ["Al", "4i", 0.2329, 0, 0.883]], "relaxed_in": "r²SCAN", "starting_structure": "a calculated one from the Alexandria database"}, "values": {"mean_charges_e": {"Sr": 1.2, "Ca": 0.52, "Al": -1.68}, "mean_basin_volumes_Å3": {"Sr": 27.3, "Ca": 39.0, "Al": 47.4}, "electrons_outside_the_atoms_per_formula_unit": 0.04}, "ground_state": {"method": "r²SCAN", "program": "our DFT code", "energy_above_hull_meV_per_atom": 37, "magnetic_order": "none"}, "notes_on_the_results": {"notes": ["The density has maxima away from the nuclei, whose 0.04 electrons per formula unit belong to no atom."]}, "run_times": {"this_property": ["Our DFT code, r²SCAN single point with Bader charges (6 atoms, 392 k-points): 37 s on 4 vCPUs (Intel Xeon)."]}}